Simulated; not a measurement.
{"formula": "NiFe(PO4)2", "space_group": "P2_1/m", "property": "magnetic ground state among collinear orders", "method": {"name": "r²SCAN+U (U = 2.4 eV on Ni and 2.5 eV on Fe)", "program": "dft", "known_error": "On oxides and halides with a U in our tests, it told rightly whether a magnet has a net moment or is an antiferromagnet in 158 of 184, missed measured ordered moments by 0.3 μB on average, and gave an order to 10 of 11 that really have none. Its competing phases and elements may have used any of our builds. Put on one zero, their energies agreed within 0.13 meV per atom in nine of ten, but about one magnetic run in fifty ended in another state."}, "notes": ["The moments are spins alone, and a site's is that within a sphere whose radius is about 0.4 of its atom's shortest bond.", "A label such as O1 counts that element's sites, in the structure's order.", "In our tests on oxides, the gap in r²SCAN with a U missed measured ones by 0.5 eV on average, and was about as often too wide as too narrow."], "caution": "Some of these results are doubtful; see the notes after them.", "values": {"magnetic_order": "antiferromagnetic", "kind_of_order_is_decided_in_this_method": true, "net_moment_μB_per_formula_unit": 0.0, "site_moments_μB": {"Ni": [1.28, -1.28], "Fe": [3.98, -3.98], "O1": [0.08, -0.08], "O2": [0.11, -0.11], "O4": [0.06, -0.06], "O5": [0.05, -0.05], "O6": [0.04, -0.04]}, "list_of_orders": [{"order": "the ground state's order (spins opposed in none of the Fe–Ni pairs at 3.72 Å, all at 3.79 Å, none at 5.13 Å and none at 5.20 Å)", "energy_meV_per_magnetic_atom": -7.7}, {"order": "spins opposed in none of the Fe–Ni pairs at 3.72 Å, all at 3.79 Å, all at 5.13 Å and none at 5.20 Å", "energy_meV_per_magnetic_atom": -6.2}, {"order": "spins opposed in none of the Fe–Ni pairs at 3.72 Å, all at 3.79 Å, none at 5.13 Å and all at 5.20 Å", "energy_meV_per_magnetic_atom": -4.4}, {"order": "spins opposed in none of the Fe–Ni pairs at 3.72 Å, all at 3.79 Å, all at 5.13 Å and all at 5.20 Å", "energy_meV_per_magnetic_atom": -2.0}, {"order": "parallel spins", "energy_meV_per_magnetic_atom": 0}, {"order": "spins opposed in all of the Fe–Ni pairs at 3.72 Å, all at 3.79 Å, none at 5.13 Å and none at 5.20 Å", "energy_meV_per_magnetic_atom": 4.4}, {"order": "Fe opposed to Ni (spins opposed in all of the Fe–Ni pairs at 3.72 Å, all at 3.79 Å, all at 5.13 Å and all at 5.20 Å)", "energy_meV_per_magnetic_atom": 16.6}]}, "structure": {"cell": {"a": 4.739, "b": 5.736, "c": 9.685, "beta": 90.72}, "sites": [["Ni", "2e", 0.0701, 0.25, 0.221], ["Fe", "2e", 0.439, 0.25, 0.7272], ["P", "2e", 0.6129, 0.25, 0.4026], ["P", "2e", 0.8927, 0.25, 0.9129], ["O", "2e", 0.2061, 0.25, 0.8895], ["O", "2e", 0.2911, 0.25, 0.3815], ["O", "2e", 0.66, 0.25, 0.5577], ["O", "2e", 0.8269, 0.25, 0.0665], ["O", "4f", 0.2399, 0.5406, 0.6688], ["O", "4f", 0.2619, 0.5432, 0.1624]], "relaxed_in": "r²SCAN+U (U = 2.4 eV on Ni and 2.5 eV on Fe)", "starting_structure": "a calculated one from the Alexandria database"}, "ground_state": {"method": "r²SCAN+U", "program": "dft", "energy_above_hull_meV_per_atom": 81}, "notes_on_the_results": {"notes": ["By their coarse meshes of k-points, the list's energies can be several meV off.", "Spins are parallel out to 3.72 Å, and opposed in all of the Fe–Ni pairs at 3.79 Å and in all of the Fe–Fe pairs at 4.74 Å.", "This is the lowest state found from 27 collinear starts. The list's distances and energies, per Ni or Fe atom, are from rougher runs with fewer k-points, on the structure relaxed from parallel spins. With the two compared states relaxed and with the full k-points, this state lies 9.5 meV per Ni or Fe atom below parallel spins. The list leaves out further states, from +0.7 up. In the list, the states at −6.2, −2.0, 0 and +16.6 are metals.", "The electrons with a U may settle in several states, and this is the lowest that a search found in this cell."]}}